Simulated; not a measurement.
{"formula": "Au3Al", "space_group": "Pmmn", "property": "relaxed structure and formation energy", "method": {"name": "r²SCAN", "program": "our DFT code", "known_error": "On alloys and other crystals with few anions or none in our tests, it missed measured formation enthalpies by 0.05 eV per atom and volumes by 1.5% on average. Its competing phases and elements may have used any of our builds. Put on one zero, their energies agreed within 0.13 meV per atom in nine of ten, but about one magnetic run in fifty ended in another state."}, "notes": ["A learned potential took the relaxation's first steps, and DFT finished it. No distortion of lower symmetry was looked for, except any that an order of spins or orbitals brings, so the crystal may be unstable against one.", "The values with spin–orbit coupling rest on a further run, with no atom moved. All the others leave it out. In our tests on six compounds, our DFT code and VASP differed by 0.01 eV per atom on average in the coupling's effect on the formation energy.", "The hull is built from a list of measured and predicted phases of these elements, in the same method. Most of those were relaxed by a learned potential and then loosely by DFT, which in a few left the potential's cell as it was.", "In our tests the cohesive energies of 22 transition metals missed by 0.4 eV per atom on average, and a compound carries its elements' errors in proportion.", "The states at the Fermi level are averaged over about 0.1 eV.", "A label such as Au1 counts that element's sites, in the structure's order.", "The formation energy is relative to fcc Au and fcc Al."], "values": {"formation_energy_eV_per_atom": -0.213, "energy_above_hull_meV_per_atom": 42, "cohesive_energy_eV_per_atom": 3.68, "band_gap_eV": 0.0, "states_at_fermi_level_per_eV_per_atom": 0.28, "unenhanced_sommerfeld_coefficient_mJ_per_K2_per_mol_of_atoms": 0.66, "density_g_per_cm3": 15.29, "volume_Å3_per_atom": 16.78, "magnetic_order": "none", "formation_energy_with_spin_orbit_eV_per_atom": -0.228, "band_gap_with_spin_orbit_eV": 0.0, "states_at_fermi_level_with_spin_orbit_per_eV_per_atom": 0.28, "dimensions_of_bonding": 3, "is_polar": false, "nearest_neighbours_Å": {"Au–Al": 2.78}, "neighbours": {"Au1": "4 Al (2 at 2.80 and 2 at 2.89 Å) and 8 Au (2 at 2.81, 4 at 2.88 and 2 at 3.10 Å) [anticuboctahedron]", "Au2": "4 Al (2 at 2.78, 1 at 2.84 and 1 at 3.08 Å) and 8 Au at 2.81 to 3.10 Å [anticuboctahedron]", "Al": "12 Au at 2.78 to 3.08 Å [anticuboctahedron]"}, "lowest_mixture_of_other_formulas": [{"formula": "Au8Al3", "space_group": "R-3c", "share_of_atoms": 0.688, "formation_energy_eV_per_atom": -0.274, "structure_is_from": "the Materials Project"}, {"formula": "Au4Al", "space_group": "P2_13", "share_of_atoms": 0.312, "formation_energy_eV_per_atom": -0.212, "structure_is_from": "the Materials Project"}], "energy_above_that_mixture_meV_per_atom": 42}, "structure": {"origin_choice": 2, "cell": {"a": 4.518, "b": 5.758, "c": 5.16}, "sites": [["Au", "2a", 0.25, 0.25, 0.1315], ["Au", "4e", 0.25, 0.0011, 0.6639], ["Al", "2b", 0.25, 0.75, 0.1904]], "relaxed_in": "r²SCAN", "before_relaxation": {"source": "a calculated one from the Alexandria database", "space_group": "Pmmn", "origin_choice": 2, "cell": {"a": 4.582, "b": 5.815, "c": 5.186}, "sites": [["Au", "2a", 0.25, 0.25, 0.1341], ["Au", "4e", 0.25, 0.0016, 0.6632], ["Al", "2b", 0.25, 0.75, 0.1859]]}}, "notes_on_the_results": {"notes": ["Another structure of this formula, one built by analogy with a form of Ag₃Al, in space group R3, lies 13 meV per atom below the crystal. That structure has a formation energy of −0.226 eV per atom and 17.0 Å³ per atom, and is listed with 20 atoms in its primitive cell. On its own mesh of k-points, that structure's gap is zero in r²SCAN.", "The relaxed crystal is itself among the listed phases, one built by analogy with a form of Au₃In.", "No lower state came from starting with parallel spins."]}, "run_times": {"relaxation_and_ground_state": ["The learned potential PET-MAD, first guess at the structure, which DFT may not use (8 atoms): 10 s on 4 vCPUs (AMD EPYC).", "Our DFT code, r²SCAN single point, 5 runs (8 atoms): from 10 s (240 k-points, light settings) to 23 s (240 k-points, spin-polarised, light settings) on 4 vCPUs (Intel Xeon), summing to 89 s.", "Our DFT code, r²SCAN relaxation, 2 runs (8 atoms): 11 s (300 k-points, 8 steps) and 15 s (672 k-points, 5 steps) on 16 vCPUs (Intel Xeon).", "Our DFT code, r²SCAN single point with band energies (8 atoms, 336 k-points, bands at 270 k-points): 13 s on 16 vCPUs (Intel Xeon).", "Our DFT code, r²SCAN single point with density of states (8 atoms, 180 k-points, 1,440-point k-mesh for the density of states): 16 s on 16 vCPUs (Intel Xeon).", "Our DFT code, r²SCAN+SOC single point with density of states (8 atoms, 180 k-points, 1,440-point k-mesh for the density of states): 43 s on 16 vCPUs (Intel Xeon).", "Together these used 33 vCPU-minutes."]}}